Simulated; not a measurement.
{"formula": "Ti2AlC", "space_group": "P6_3/mmc", "property": "dilute substitutional solute", "of": {"solute": "As"}, "method": {"name": "r²SCAN supercell, relaxed in a fixed cell and corrected for its strain", "program": "dft", "known_error": "In pure non-magnetic metals, plain r²SCAN missed 22 measured heats of solution by 0.13 eV on average and up to 0.5, 32 changes of volume by 0.6 Å³ and up to 3.8, with transition metals' the worst, and 18 bindings with a vacancy by 0.07 eV and up to 0.2, and all three heats at saturation were 0.3 to 0.7 eV too high; no compound was checked."}, "notes": ["One atom of As took the place of one of Al or C or Ti in a supercell of 96 atoms that repeats every 10.6 Å, and the atoms were relaxed in the fixed cell. Each of three unlike sites was calculated."], "values": {"replaces": "Al", "heat_of_solution_from_its_element_eV": -1.76, "chemical_potential_of_the_replaced_atom_for_that_heat_from_its_element_eV": -0.83, "heat_of_solution_at_saturation_eV": 0.4, "change_of_volume_Å3_per_solute_atom": -4.3, "strongest_binding_with_a_neighbouring_vacancy_that_is_not_rare_at_that_chemical_potential_eV": -0.05, "that_vacancy_is_of": "C"}, "structure": {"cell": {"a": 3.055, "c": 13.717}, "sites": [["Ti", "4f", "1/3", "2/3", 0.5834], ["Al", "2c", "1/3", "2/3", 0.25], ["C", "2a", 0, 0, 0]], "relaxed_in": "r²SCAN", "starting_structure": "a calculated one from the Materials Project"}, "ground_state": {"method": "r²SCAN", "program": "dft", "energy_above_hull_meV_per_atom": 0, "magnetic_order": "none"}, "notes_on_the_results": {"notes": ["Its heat of solution on Al is −1.76 eV, counted from black As (space group Cmce, not its usual form), so dissolving it gives off heat. That is for the growth of the host that favours the solute most, with a chemical potential, counted from the element at 0 K, of −0.83 eV for Al, in equilibrium with solid Ti₃C₂ from Alexandria and solid Ti₃AlC from the Materials Project. The heat would be 0.54 eV on C and 3.82 eV on Ti, in the growth that favours each. So those differences needn't be site preferences. The As prefers the site of Al to that of C by 2.40 eV where the host is grown poorest in Al, the site of Al to that of C by 2.20 eV where it is poorest in C, and the site of Al to that of C by 2.50 eV where it is poorest in Ti. At saturation the heat on Al is 0.40 eV, with chemical potentials, counted from the elements at 0 K, of −1.70 eV for As and −0.38 eV for Al, in equilibrium with solid TiAl₂ from the Materials Project, solid Ti₃AlC₂ from the Materials Project and solid Ti₃CAs from Alexandria. That heat depends on how stable solid Ti₃CAs really is, for which only a predicted structure was used. The higher the heat at saturation, the less dissolves.", "With the As on Al, relaxing moves the nearest atoms: 6 Ti by 0.04 Å inwards; 6 Al by 0.12 Å outwards. The As stays on the site, and as nearest neighbours has 6 Ti at 2.85 Å and 6 Al at 3.17 Å. By the cell's stress and the host's bulk modulus, each atom of As would shrink the crystal by 4.3 Å³, or 31% of a mean atom's volume. This state has no moments, and no run started with one on the solute.", "On C the As would change the volume by +13.0 Å³, and has 6 Ti at 2.33 Å. On Ti it would change the volume by +2.4 Å³, ends 1.07 Å off the site, and has 3 Al at 2.53 Å and 3 C at 2.99 Å.", "Its binding energy with a vacancy of C at 3.86 Å is −0.05 eV, so they repel. There the As, which is on Al, moves 0.01 Å away from the empty site. With other neighbours it is 0.27 eV for Al at 3.06 Å and 0.26 eV for Ti at 2.89 Å. Each is counted from the solute and the vacancy in cells of their own, with every cell corrected for its strain. A lone vacancy takes 1.30 eV on C, 2.21 eV on Al and 5.34 eV on Ti, in the growth for which the heat of solution is given. The vacancies' order may differ at other chemical potentials. No other form of a vacancy was sought, such as one in which another element's atom has moved in or two neighbours have bonded, and that can be much cheaper. A kind that takes over 0.3 eV more than the cheapest is rare, and its binding doesn't count.", "No site between the atoms was calculated. Each cell without a vacancy was relaxed again after the As had been pushed 0.3 Å off its place, so that no symmetry could hold it. That gained no more than 0.02 eV. The cells with a vacancy kept their starting symmetry. A lower form may still have been missed. Zero-point motion and the entropy of vibrations are left out."]}, "run_times": {"this_property": ["Choice of a supercell: 2 s on 16 vCPUs (Intel Xeon).", "r²SCAN single point, 4 runs: from 13 s (8 atoms, 2,160 k-points) to 5.7 min (95 atoms, 18 k-points, spin-polarised) on 4 vCPUs, summing to 6.4 min.", "r²SCAN single point, 17 runs: from 56 s (96 atoms, 18 k-points, spin-polarised) to 15 min (95 atoms, 180 k-points) on 16 vCPUs, summing to 63 min.", "r²SCAN relaxation in a fixed cell, 21 runs (18 k-points): from 37 s (96 atoms, 4 steps) to 6.8 min (96 atoms, 6 steps) on 16 vCPUs, summing to 48 min.", "Together these used 30 vCPU-hours.", "Its runs, timed or not, include those on the perfect crystal, but not any shared ones behind its elements' energies and its competing phases."]}}